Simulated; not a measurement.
{"formula": "InGa3O6", "space_group": "Cm", "property": "spin–orbit splittings at the band edges", "method": {"name": "r²SCAN with spin–orbit coupling", "program": "dft", "known_error": "In our tests on 11 semiconductors with no atom heavier than tellurium, r²SCAN's split-off energies were typically 5% under the measured ones (in Carrier and Wei, arXiv:cond-mat/0403409), while its gaps are usually too narrow, and its spin splittings have had only one test against measurement (Sakano et al., arXiv:1205.3005)."}, "notes": ["The bands, and so the gap, were made self-consistent with spin–orbit coupling, with no atom moved.", "Coordinates of k are in the reciprocal axes of the conventional cell.", "The remaining notes are on the crystal's structure and ground state.", "The gap of an oxide of Zn, Cd, In or tetravalent Sn in r²SCAN is often half the real one."], "caution": "The crystal's structure or ground state is in some doubt; see the notes after the results.", "values": {"r²SCAN_gap_without_the_coupling_eV": 2.34, "r²SCAN_gap_with_the_coupling_eV": 2.34, "valence_top_at": "zone-boundary point k = (0.5, 0.5, −0.5)", "conduction_bottom_at": "Γ", "valence_spin_splitting_meV": 0, "valence_spin_splitting_coefficient_α_eV_Å": "under 0.05", "conduction_spin_splitting_meV": 0, "conduction_spin_splitting_coefficient_α_eV_Å": "under 0.05"}, "measured": ["Measured on (In0.25Ga0.75)2O3 (alloy): band gap 4.55 eV (PLD film).", "Measured on (In0.25Ga0.75)2O3 (alloy): band gap 4.55 eV (film)."], "structure": {"cell": {"a": 11.506, "b": 3.174, "c": 6.762, "beta": 109.03}, "sites": [["In", "2a", 0, 0, 0], ["Ga", "2a", 0.2506, 0, 0.6559], ["Ga", "2a", 0.4943, 0, 0.5225], ["Ga", "2a", 0.7876, 0, 0.245], ["O", "2a", 0.3601, 0, 0.9165], ["O", "2a", 0.3064, 0, 0.4131], ["O", "2a", 0.6668, 0, 0.5822], ["O", "2a", 0.6328, 0, 0.0739], ["O", "2a", 0.9572, 0, 0.291], ["O", "2a", 0.9923, 0, 0.6825]], "relaxed_in": "r²SCAN", "starting_structure": "a calculated one from the Alexandria database"}, "ground_state": {"method": "r²SCAN", "program": "dft", "energy_above_hull_meV_per_atom": 96, "magnetic_order": "none"}, "notes_on_the_results": {"notes": ["Without the coupling, neither edge is a threefold level that lies clear of the other bands, so no split-off energy is given.", "Spins at the valence edge: the band's two branches lie within 1 meV of each other. Near the zone-boundary point k = (0.5, 0.5, −0.5) they have no splitting that is linear in k, or one with a coefficient under 0.05 eV Å.", "Spins at the conduction edge: the band's two branches lie within 1 meV of each other. Near Γ they have no splitting that is linear in k, or one with a coefficient under 0.05 eV Å.", "The remaining notes are on the crystal's structure and ground state.", "The crystal's relaxation moved far from the starting structure."]}, "run_times": {"this_property": ["r²SCAN+SOC single point with band energies (10 atoms, 96 k-points, with a search for the band edges): 82 s on 16 vCPUs (Intel Xeon)."]}}